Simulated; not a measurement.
{"film": "Ru", "face": "Ru(10-15)", "precursor": "Ru(cymene)(chd)", "co_reactants": ["H2"], "abbreviations": {"cymene": "p-cymene, C10H14", "chd": "1,3-cyclohexadiene, C6H8", "C6H6": "benzene, C6H6"}, "about": "A calculated cycle of thermal atomic layer deposition (ALD), in growth on one face of the film itself, so it says nothing of nucleation on another material. Its values are calculated, and use a measurement only where they say so. The precursor and the process may never have been tried, and volatility wasn't calculated. * marks an adsorbed species, (g) a gas and (s) a solid. Formulas show which atoms are joined, and no multiple bonds.", "caveat": "In rev-vdW-DF2's tests of this slab with Cl, CO and an adatom, a finer k-mesh than the energies' moved an energy of adsorption by up to 0.01 eV (0.6%), a wider cell (where the site was the same) by 0.01 eV (0.6%), and more held layers by 0.13 eV (7.0%), where the percentages are of those energies' mean size.", "series": ["Thermal ALD on Ru(10-15) with H2, in which the metal's precursor changes", "Thermal ALD on Ru(10-15) from Ru(cymene)(chd), in which the co-reactant changes", "Thermal ALD from Ru(cymene)(chd) and H2, in which the film or its face changes"], "conditions": "Ru(cymene)(chd) at 10 Pa for 2 s, then H2 at 100 Pa for 10 s, each followed by 5 s in vacuum.", "method": {"slab": "The slab was cut from the crystal at rev-vdW-DF2's lattice (a = 2.711, c = 4.276 Å), and is 7.2 Å thick, with its lowest 50% of atoms held. It has narrow (0001) terraces, between steps of both close-packed sorts.", "dft": "Plane-wave PAW DFT in our DFT code. Each adsorbed fragment and each step was calculated alone on a slab about 11 to 14 Å wide. Learned potentials proposed poses and paths, and rev-vdW-DF2 gave the structures and the adsorbates' harmonic vibrations. r²SCAN+rVV10, optB88-vdW and RPBE are single points on those. optB88-vdW is close kin to rev-vdW-DF2, so their agreement shows little. RPBE has no dispersion, and can leave a molecule unbound on those structures, which acts as a false barrier to its landing, so its kinetics means little for bulky precursors.", "network": "The steps were listed by rule: the loss of each ligand, the scissions of small fragments, chosen transfers of H and of ligands, and the ways to volatile products. A step outside that list may be faster. A metal complex or silane that any of our cycles doses is taken only in the pose in which it lands, even where a step makes it on the face. Some have a form that is lower by 0.2 to about 2 eV, so such a step can be far too slow. A larger ligand breaks down only by the one or two routes that a rough search with the learned potential PET-MAD found easiest, and takes H in one order. That choice matters: for one Ru precursor, adding other cycles' carbon fragments cut the growth 7 to 600 times, and the precursor's own deposition thousands of times.", "rates": "Harmonic transition-state theory, on the adsorbates' own modes less a saddle's lowest, with those under 50 cm⁻¹ raised to that, and ideal gases with their full entropy. There's no tunnelling, and equivalent paths count once. Diffusion and a molecule's landing in its adsorbed state are assumed to have no barrier. An atom joins or leaves a solid, with no barrier, as a bare adatom. On a flat face a lone one usually lies well above the solid, so the last ligand may leave more easily at a real step or island. A metal atom can also do so with one of the face's O, as at a kink, and in a further run with one halogen. Either can give etching, which may or may not be real. Where DFT's layers of a compound film's own elements, or of Al or Zn, gather into islands, atoms also pass straight between those and the solids, which can speed etching as well as growth, though a step's values are a lone adatom's. Other atoms first have to leave theirs.", "simulation": "Our own mean-field rate equations, with 15 sites a nm² and nothing fitted to measurements, ran from the clean face for up to 100 cycles. Residues can go on building up for thousands, so even a growth that isn't marked as still changing may later fall, or stop. By-products never return, one with a metal, Si or B but no C or H leaves no faster than its vapour pressure in that functional allows (where it isn't also a reactant, and the calculated solids and 100 Pa of O2 can make it up; RPBE's is often many powers of ten above the others', and can give false etching), and the face keeps its structure. In a cycle, residues stay on top and block the face, and a solid that their chemical potentials favour is only noted. The precursor was also run by itself, on the steps that all its cycles on this face share, and once more with its metal's carbides, nitrides, oxides and phosphides free to grow and one atomic layer of the film within reach. Any carbon of its own can also become graphite, with no barrier, in a third such run, and in no other. In those three its own O, and its N except on a nitride, are crowded as its other fragments are. No other solid has a surface of its own, so the model can miss the growth of an oxide that ends a real window. The cycles ended sooner only where they repeated exactly, or were very slow to integrate. Any others are marked as still changing if their deposit varied by over 5% plus 0.005 atoms a nm² in the last 30, unless they swing. A swing's mean can depend on the time steps. Bare foreign adatoms that are under 1e-20 a site name no solid, unless the face also holds islands of them, or bare carbon chains.", "crowding": "A fragment's binding weakens as in DFT's layers of it, or of one with the same two or more atoms other than H, and steeply beyond the densest, which a small cell can make too sharp for a large ligand. Any other, and NH3, is raised by the layer's spreading pressure times its van der Waals footprint, and if it's volatile by at most its binding. Any attraction in DFT's layers is left out, unless single atoms gather into islands. A gas with a calculated vapour pressure counts as volatile above 1e-4 Pa, a sharp switch that can itself start or stop the growth. Only this cycle's own layers lend their curves, so another cycle on this face may crowd the same fragment differently. A molecule that may lie on top of the layer takes almost no room, so one that evaporates slowly can pile up past a layer. A metal complex's saddle is raised as its reactants are, and any other by the mean of its two sides. There are no hydrogen bonds between unlike species, so NH3 and H2O are hindered too much. In 5678 of our rev-vdW-DF2 calculations of a fragment or a saddle in a layer of another, made after this rule was chosen, the mean rise was 0.52 eV, and 0.80 eV by this rule, whose mean error was 0.50 eV (77% of the rises' mean size). 40% of those layers were of O, CO, Cl or F, and 75% on pure metals. A full layer can jam, since a step's products need their whole size in it, which can give a false lack of growth. Growth can be very sensitive to those sizes: making one residue 7% smaller cut one cycle's a hundredfold, and giving fragments that differ only in H their own sizes, in place of one, moved some onsets by over 200 K, in several functionals alike. The model also assumes that H crowds only H, that bare metal atoms crowd only each other, that a co-reactant's own O, N, halogen, Si, B, Al or Zn species crowd only each other (but for O beside a halide or oxide precursor), and that all the rest crowd each other. In DFT's layers those groups do crowd each other. The assumption stands in for a real layer's defects and for reactions on top of it, so the groups' amounts can add up to more than a real face holds. One further run has a single group. Where a layer was calculated in two cells, and its lone fragment binds more strongly in the wider one than in the narrower, that gain is left out, as is any smaller repulsion."}, "checks_against_measurements": ["This model missed our pass mark against published processes (70% of each outcome right, and temperatures within 50 K, better than guessing their median and 75% in order). So did an earlier version, whose cases guided its changes. It ran at its own doses, on flat faces, and is fitted to no case, but wasn't built blind to any. Growth counted, self-limited or not, at any temperature that the paper tried, unless one foreign solid stayed favoured. The figures are rev-vdW-DF2's. Its new cases are too few for a pass. Of 6 processes that grew the metal, it grew it in 3, but all of those are just old cases with one more dose. In 6 that grew an oxide or a nitride, it grew no metal, but nothing else either. For 7 precursors, its temperatures of decomposition were a mean 219 K from the published ones (42% of the absolute temperature; +162 K with its sign), or 120 K (23%; +40 K) if their carbon can become graphite, against 85 K for guessing their median. Many of the published ones are only upper bounds, and one is disputed. On the old cases, which are no test of the changes, it grew the metal in 19 of the 24 that did (RPBE in 4, and rev-vdW-DF2 in 2 if every adsorbate crowds every other), and wrongly in 3 of the 11 that didn't. It was off by 78 K (16%; +58 K) in 18 lowest reported temperatures of growth, against 47 K for guessing, and by 267 K (50%; +255 K) in 8 of decomposition, or 126 K (24%; +37 K) with graphite, against 86 K. Temperatures outside 50 to 650 °C count as those ends, and without graphite 9 of the 15 precursors didn't decompose below 650 °C. Most of the processes that grew the metal burn the ligands of Ru, Rh or Ir, and none confirms the model's growth from a chloride, or of a silicide or an aluminide.", "Against the tabulated enthalpies of 26 whole reactions of 12 precursors (halides, carbonyls and RuO₄), for each molecule of precursor, the mean absolute error was 1.57 eV (47% of the mean size) in rev-vdW-DF2, 1.59 (47%) in r²SCAN+rVV10, 1.94 (57%) in optB88-vdW and 1.76 (52%) in RPBE. Every one was too far uphill in every method, so the methods' spread doesn't show this error. VASP repeated three of them in all but RPBE, and was a further 0.05 to 0.36 eV uphill (2% to 13% of the error). In rev-vdW-DF2, 93 differences between them of over 0.3 eV (5.1 on average) were 15% off, and 95% had the right sign. So rev-vdW-DF2 missed our pass mark (0.5 eV and 15%). For 3 that burn two precursors' ligands, the mean absolute error was 5.53 eV (8.9% of the mean size) in rev-vdW-DF2, 4.46 (7.1%) in r²SCAN+rVV10, 5.67 (9.1%) in optB88-vdW and 4.88 (7.8%) in RPBE. So rev-vdW-DF2 missed our pass mark (the same).", "Against 15 barriers of small molecules on Ru, Rh, Ir and NiAl, derived from measurements (three are those of functionals that match molecular beams, one of them RPBE), the mean absolute error was 0.41 eV (46% of the mean size) in rev-vdW-DF2, 0.50 (55%) in r²SCAN+rVV10, 0.35 (39%) in optB88-vdW and 0.16 (18%) in RPBE. On average rev-vdW-DF2 put the 7 from the gas 0.56 eV (77%) too low, the 5 splittings on the surface 0.29 eV (31%) too low and the 3 recombinations 0.28 eV (22%) too high. In rev-vdW-DF2, 29 differences between them of over 0.2 eV (0.87 on average) were 58% off, and 86% had the right sign. So rev-vdW-DF2 missed our pass mark (0.2 eV and 25%, with differences under 50% off and 85% right in sign). RPBE met it. Trends between faces are barely tested. No measured case had a halogen, a precursor or a large ligand, or was on Mo or a silicide.", "Against 9 binding energies of H, O and small molecules on Ru, Rh and Ir, derived from measurements, the mean absolute error was 0.33 eV (29% of the mean size) in rev-vdW-DF2, 0.49 (43%) in r²SCAN+rVV10, 0.33 (29%) in optB88-vdW and 0.29 (25%) in RPBE. In rev-vdW-DF2, all of them were too strong. RPBE's error is mostly that of NH₃ and two alkanes, which it binds too weakly or not at all. In rev-vdW-DF2, 7 differences between them of over 0.2 eV (0.61 on average) were 25% off, and 100% had the right sign. So rev-vdW-DF2 missed our pass mark (0.2 eV and 25%, with differences under 50% off and 85% right in sign). Trends between faces are barely tested. No measured case had a halogen, a precursor or a large ligand, or was on Mo or a compound."], "this_network": {"fragments": 80, "steps": {"with a saddle": 96}, "layers": 8}, "how_steps_are_given": "All are for the bare face, and count from reactants that lie apart, so crowding changes them. A rate is the constant times each reactant's coverage, and a landing's is for one site at its dose's pressure. The bonds and the prefactor are rev-vdW-DF2's, and the prefactor goes with the electronic barrier at 300 °C. The lists of fastest steps rank only scissions, chosen transfers and desorption, and not additions or most other reverse steps, which may be faster.", "cycle": {"simulation": "rev-vdW-DF2's at 275 °C", "outcome": "self-limited growth, with solid C favoured", "its last cycle's balance for each Ru atom, to two figures, without traces but with side reactions, which an endless supply of gas can make huge": "Ru(cymene)(chd)(g) → Ru(s) + cyclo[C(C(CH2)(CH3))CHCHC(CH3)CHCH](g) + C6H6(g) + 2 H2(g)", "doubt": "For its gases to leave at 275 °C, the model's crowding has to weaken their binding: cyclo[C(C(CH2)(CH3))CHCHC(CH3)CHCH]'s by at least 1.7 eV. On a real face they may stay, or react in another way.", "route": "One closed route along that cycle's net flows, for one unit of Ru. Others run beside it, so its net reaction needn't be the balance. On balance this route takes up no H2.", "net": {"reaction": "Ru(cymene)(chd)(g) → Ru(s) + cyclo[C(C(CH2)(CH3))CHCHC(CH3)CHCH](g) + C6H6(g) + 2 H2(g)", "electronic energy, and free energy at 200, 300 and 400 °C with each gas at 1 bar, in eV": {"rev-vdW-DF2": [0.44, -2.15, -2.6, -3.04], "r²SCAN+rVV10": [0.73, -1.86, -2.31, -2.75], "optB88-vdW": [0.3, -2.3, -2.74, -3.19], "RPBE": [-0.09, -2.68, -3.13, -3.58]}, "agreement": "The functionals agree on the sign at 300 °C, where they differ by up to 0.82 eV, or 30% of its mean size.", "by_other_methods": {"about": "Enthalpy at 298 K, partly from measurement. The gases and the solid's free atoms are in each method, in Gaussians, with rev-vdW-DF2's vibrations. It has no spin–orbit coupling, whose lowering of a heavy atom would put deposition further downhill. No rate or simulation uses it. Against the tabulated enthalpies of 12 reductions of gaseous halides and oxides by H₂, the mean absolute error was 0.46 eV (20% of the mean size) in ωB97M-V, 0.55 (23%) in ωB97M(2) and 0.35 (15%) in CCSD(T). So ωB97M-V missed our pass mark (0.5 eV and 15%). On the 26 reactions by which the slabs' methods were checked, the mean absolute error was 0.72 eV (21% of the mean size) in ωB97M-V, 0.85 (25%) in ωB97M(2) and 0.32 (9.4%) in CCSD(T). On the 3 that burn ligands, the mean absolute error was 1.68 eV (2.7% of the mean size) in ωB97M-V, 1.68 (2.7%) in ωB97M(2) and 0.32 (2.1%) in CCSD(T) (on the 1 that gave a value). No scored case had Rh or Ir.", "enthalpy_at_25_°C_eV": {"CCSD(T)": 0.56, "ωB97M-V": -0.01, "ωB97M(2)": 0.96}}}, "doses": [{"dose": "Ru(cymene)(chd)", "sum": "Ru(cymene)(chd)(g) → Ru(s) + cyclo[C(C(CH2)(CH3))CHCHC(CH3)CHCH](g) + C6H6(g) + 2 H2(g)", "steps": [{"step": "Ru(cymene)(chd)(g) → Ru(cymene)(chd)*", "rev-vdW-DF2": [-5.67, 0.0, 3.7, 3.6, 3.6], "r²SCAN+rVV10": [-6.4, 0.0, 3.7, 3.6, 3.6], "optB88-vdW": [-5.51, 0.0, 3.7, 3.6, 3.6], "RPBE": [-2.05, 0.0, 3.7, 3.6, 3.6]}, {"step": "Ru(cymene)(chd)* → Ru(cyclo[CH2CHCHCHCHCH])(cymene)* + H*", "rev-vdW-DF2": [-0.57, 0.08, 13.0, 13.0, 13.0], "r²SCAN+rVV10": [-0.65, 0.05, 13.0, 13.1, 13.1], "optB88-vdW": [-0.54, 0.15, 12.3, 12.4, 12.4], "RPBE": [-0.55, 0.2, 11.8, 11.9, 12.1], "bonds_at_the_saddle": "C–H 1.37 Å", "log10_prefactor": 13.7}, {"step": "Ru(cyclo[CH2CHCHCHCHCH])(cymene)* → Ru(cymene)* + cyclo[CH2CHCHCHCHCH]*", "rev-vdW-DF2": [-0.61, 0.38, 8.8, 9.5, 10.1], "r²SCAN+rVV10": [-0.73, 0.43, 8.2, 9.0, 9.7], "optB88-vdW": [-0.62, 0.3, 9.6, 10.2, 10.6], "RPBE": [-0.77, 0.23, 10.4, 10.8, 11.2], "bonds_at_the_saddle": "Ru–C 3.14 Å", "log10_prefactor": 12.9}, {"step": "Ru(cymene)* → Ru(cyclo[C(CH(CH2)(CH3))CHCHC(CH3)CHCH])* + H*", "rev-vdW-DF2": [-0.36, 0.41, 9.9, 10.4, 10.9], "r²SCAN+rVV10": [-0.4, 0.46, 9.4, 10.0, 10.5], "optB88-vdW": [-0.36, 0.45, 9.5, 10.1, 10.6], "RPBE": [-0.36, 0.31, 11.0, 11.3, 11.6], "bonds_at_the_saddle": "C–H 1.49 Å", "log10_prefactor": 14.0}, {"step": "Ru(cyclo[C(CH(CH2)(CH3))CHCHC(CH3)CHCH])* → Ru* + cyclo[C(CH(CH2)(CH3))CHCHC(CH3)CHCH]*", "rev-vdW-DF2": [0.18, 4.2, 5.9, 7.0], "r²SCAN+rVV10": [0.2, 1.01, 3.5, 5.2, 6.5], "optB88-vdW": [0.18, 1.02, 3.3, 5.1, 6.3], "RPBE": [0.03, 2.0, 4.0, 5.4], "bonds_at_the_saddle": "Ru–C 3.01 Å", "log10_prefactor": 14.1}, {"step": "cyclo[C(CH(CH2)(CH3))CHCHC(CH3)CHCH]* → cyclo[C(C(CH2)(CH3))CHCHC(CH3)CHCH]* + H*", "rev-vdW-DF2": [-0.66, 0.33, 10.4, 10.8, 11.1], "r²SCAN+rVV10": [-0.75, 0.36, 10.0, 10.5, 10.8], "optB88-vdW": [-0.61, 0.44, 9.2, 9.8, 10.3], "RPBE": [-0.44, 0.65, 7.0, 8.0, 8.7], "bonds_at_the_saddle": "C–H 1.47 Å", "log10_prefactor": 13.7}, {"step": "cyclo[C(C(CH2)(CH3))CHCHC(CH3)CHCH]* → cyclo[C(C(CH2)(CH3))CHCHC(CH3)CHCH](g)", "rev-vdW-DF2": [4.01, 4.01, -22.7, -15.3, -10.1], "r²SCAN+rVV10": [4.55, 4.55, -28.5, -20.1, -14.2], "optB88-vdW": [3.84, 3.84, -20.9, -13.8, -8.8], "RPBE": [1.7, 1.7, 1.9, 5.0, 7.2], "log10_prefactor": 20.0}, {"step": "cyclo[CH2CHCHCHCHCH]* → C6H6* + H*", "rev-vdW-DF2": [-0.55, 0.32, 10.6, 10.9, 11.2], "r²SCAN+rVV10": [-0.59, 0.34, 10.3, 10.7, 11.0], "optB88-vdW": [-0.48, 0.42, 9.5, 10.0, 10.5], "RPBE": [-0.33, 0.55, 8.1, 8.9, 9.5], "bonds_at_the_saddle": "C–H 1.42 Å", "log10_prefactor": 13.7}, {"step": "C6H6* → C6H6(g)", "rev-vdW-DF2": [2.53, 2.53, -10.4, -5.7, -2.5], "r²SCAN+rVV10": [2.88, 2.88, -14.1, -8.8, -5.1], "optB88-vdW": [2.37, 2.37, -8.6, -4.2, -1.2], "RPBE": [0.93, 0.93, 6.7, 8.4, 9.5], "log10_prefactor": 16.6}, {"step": "2 H* → H2*, with no saddle by assumption", "times": "2", "note": "Many starts of H2* fell apart as they relaxed on the learned potential PET-MAD, so the simulation lets it split and rejoin with no saddle, beside any path that has one. DFT didn't test that.", "reaction_energy_eV": {"rev-vdW-DF2": 0.68, "r²SCAN+rVV10": 0.75, "optB88-vdW": 0.67, "RPBE": 0.64}}, {"step": "H2* → H2(g)", "times": "2", "rev-vdW-DF2": [0.61, 0.61, 7.9, 9.0, 9.7], "r²SCAN+rVV10": [0.76, 0.76, 6.3, 7.6, 8.5], "optB88-vdW": [0.55, 0.55, 8.5, 9.5, 10.1], "RPBE": [0.41, 0.41, 10.0, 10.7, 11.1], "log10_prefactor": 14.3}, {"step": "Ru* → Ru(s)", "reaction_energy_eV": {"rev-vdW-DF2": -0.42, "r²SCAN+rVV10": -0.42, "optB88-vdW": -0.39, "RPBE": -0.36}}]}]}, "competing_reactions": {"fastest_steps_of_each_reactant_and_ligand": {"Ru(cymene)(chd)*": [{"step": "Ru(cymene)(chd)* → Ru(cyclo[CH2CHCHCHCHCH])(cymene)* + H*", "values": "as above"}, {"step": "Ru(cymene)(chd)* → Ru(cymene)* + chd*", "rev-vdW-DF2": [-0.77, 0.48, 8.1, 9.1, 9.8], "r²SCAN+rVV10": [-0.89, 0.54, 7.6, 8.6, 9.4], "optB88-vdW": [-0.81, 0.39, 9.1, 9.9, 10.5], "RPBE": [-1.01, 0.23, 10.9, 11.4, 11.7], "bonds_at_the_saddle": "Ru–C 3.18 Å", "log10_prefactor": 13.4}, {"step": "Ru(cymene)(chd)* → Ru(cyclo[C(CH(CH2)(CH3))CHCHC(CH3)CHCH])(chd)* + H*", "rev-vdW-DF2": [0.08, 0.7, 6.4, 7.4, 8.2], "r²SCAN+rVV10": [-0.01, 0.65, 6.8, 7.8, 8.5], "optB88-vdW": [0.16, 0.8, 5.3, 6.5, 7.4], "RPBE": [0.28, 1.01, 3.0, 4.6, 5.8], "bonds_at_the_saddle": "C–H 1.56 Å", "log10_prefactor": 13.5}, {"step": "Ru(cymene)(chd)* → Ru(cymene)(chd)(g)", "rev-vdW-DF2": [5.67, 5.67, -42.0, -31.3, -23.8], "r²SCAN+rVV10": [6.4, 6.4, -49.8, -37.7, -29.3], "optB88-vdW": [5.51, 5.51, -40.3, -29.9, -22.6], "RPBE": [2.05, 2.05, -3.5, 0.5, 3.3], "log10_prefactor": 18.5}], "H2*": [{"step": "H2* → 2 H*, with no saddle by assumption", "note": "Many starts of H2* fell apart as they relaxed on the learned potential PET-MAD, so the simulation lets it split and rejoin with no saddle, beside any path that has one. DFT didn't test that.", "reaction_energy_eV": {"rev-vdW-DF2": -0.68, "r²SCAN+rVV10": -0.75, "optB88-vdW": -0.67, "RPBE": -0.64}}, {"step": "H2* → 2 H*", "rev-vdW-DF2": [-0.68, 0.11, 12.3, 12.5, 12.6], "r²SCAN+rVV10": [-0.75, 0.07, 12.7, 12.8, 12.8], "optB88-vdW": [-0.67, 0.12, 12.1, 12.3, 12.4], "RPBE": [-0.64, 0.13, 12.1, 12.2, 12.4], "bonds_at_the_saddle": "H–H 1.23 Å", "log10_prefactor": 13.4}, {"step": "H2* → H2(g)", "values": "as above"}], "cymene*": [{"step": "cymene* → cyclo[C(CH(CH2)(CH3))CHCHC(CH3)CHCH]* + H*", "rev-vdW-DF2": [-0.39, 0.42, 9.8, 10.4, 10.8], "r²SCAN+rVV10": [-0.42, 0.48, 9.2, 9.9, 10.4], "optB88-vdW": [-0.37, 0.47, 9.3, 10.0, 10.4], "RPBE": [-0.42, 0.49, 9.1, 9.8, 10.3], "bonds_at_the_saddle": "C–H 1.52 Å", "log10_prefactor": 14.1}, {"step": "cymene* → cymene(g)", "rev-vdW-DF2": [2.9, 2.9, -11.4, -6.0, -2.2], "r²SCAN+rVV10": [3.42, 3.42, -16.9, -10.5, -6.1], "optB88-vdW": [2.76, 2.76, -9.9, -4.7, -1.2], "RPBE": [0.64, 0.64, 12.7, 13.1, 13.1], "log10_prefactor": 19.5}], "chd*": [{"step": "chd* → cyclo[CH2CHCHCHCHCH]* + H*", "rev-vdW-DF2": [-0.41, 0.24, 11.3, 11.6, 11.7], "r²SCAN+rVV10": [-0.49, 0.23, 11.4, 11.6, 11.8], "optB88-vdW": [-0.36, 0.32, 10.4, 10.8, 11.1], "RPBE": [-0.31, 0.35, 10.1, 10.6, 10.9], "bonds_at_the_saddle": "C–H 1.44 Å", "log10_prefactor": 13.6}, {"step": "chd* → chd(g)", "rev-vdW-DF2": [3.05, 3.05, -14.5, -8.9, -5.0], "r²SCAN+rVV10": [3.44, 3.44, -18.6, -12.3, -7.9], "optB88-vdW": [2.97, 2.97, -13.6, -8.1, -4.4], "RPBE": [1.6, 1.6, 0.9, 3.8, 5.8], "log10_prefactor": 17.9}]}, "the_precursor_alone": {"about": "One dose and purge of the precursor on the clean face at 400 °C, in rev-vdW-DF2's simulation.", "gases_given_off_less_taken_up_per_nm2": {"H2(g)": 12, "Ru(cymene)(chd)(g)": -1.9, "C6H6(g)": 0.82, "cyclo[C(C(CH2)(CH3))CHCHC(CH3)CHCH](g)": 0.54}, "left_on_each_nm2": {"CCHCHCC*": 1.8, "CC(C)CHCHCC*": 0.95, "cyclo[C(C(C)(CH2))CCC(CH2)CHCH]*": 0.26, "cyclo[C(C)CCC(CC)CHCH]*": 0.17, "CHCHC*": 0.17}, "doubt": "For its gases to leave at 400 °C, the model's crowding has to weaken their binding: cyclo[C(C(CH2)(CH3))CHCHC(CH3)CHCH]'s by at least 1.2 eV. On a real face they may stay, or react in another way.", "one_of_its_routes": "Ru(cymene)(chd)(g) → Ru(s) + cyclo[C(C(CH2)(CH3))CHCHC(CH3)CHCH](g) + C6H6(g) + 2 H2(g)", "steps": [{"step": "Ru(cymene)(chd)(g) → Ru(cymene)(chd)*", "values": "as above"}, {"step": "Ru(cymene)(chd)* → Ru(cyclo[CH2CHCHCHCHCH])(cymene)* + H*", "values": "as above"}, {"step": "Ru(cyclo[CH2CHCHCHCHCH])(cymene)* → Ru(cymene)* + cyclo[CH2CHCHCHCHCH]*", "values": "as above"}, {"step": "Ru(cymene)* → Ru(cyclo[C(CH(CH2)(CH3))CHCHC(CH3)CHCH])* + H*", "values": "as above"}, {"step": "Ru(cyclo[C(CH(CH2)(CH3))CHCHC(CH3)CHCH])* → Ru* + cyclo[C(CH(CH2)(CH3))CHCHC(CH3)CHCH]*", "values": "as above"}, {"step": "cyclo[C(CH(CH2)(CH3))CHCHC(CH3)CHCH]* → cyclo[C(C(CH2)(CH3))CHCHC(CH3)CHCH]* + H*", "values": "as above"}, {"step": "cyclo[C(C(CH2)(CH3))CHCHC(CH3)CHCH]* → cyclo[C(C(CH2)(CH3))CHCHC(CH3)CHCH](g)", "values": "as above"}, {"step": "cyclo[CH2CHCHCHCHCH]* → C6H6* + H*", "values": "as above"}, {"step": "C6H6* → C6H6(g)", "values": "as above"}, {"step": "2 H* → H2*, with no saddle by assumption", "times": "2", "values": "as above"}, {"step": "H2* → H2(g)", "times": "2", "values": "as above"}, {"step": "Ru* → Ru(s)", "values": "as above"}]}, "by_thermodynamics": {"about": "Each reactant's most favourable overall reaction by itself or with the film, whatever its rate, among the calculated solids and this network's gases, by rev-vdW-DF2's free energy at 300 °C.", "Ru(cymene)(chd)": {"reaction": "Ru(cymene)(chd)(g) → Ru(s) + 21/2 C(s) + 11/2 CH4(g)", "electronic energy, and free energy at 200, 300 and 400 °C with each gas at 1 bar, in eV": {"rev-vdW-DF2": [-5.54, -8.63, -9.2, -9.75], "r²SCAN+rVV10": [-5.69, -8.79, -9.35, -9.9], "optB88-vdW": [-5.72, -8.81, -9.38, -9.93], "RPBE": [-4.89, -7.99, -8.55, -9.1]}, "agreement": "The functionals agree on the sign at 300 °C, where they differ by up to 0.83 eV, or 9% of its mean size."}, "H2": "none"}, "decomposition_in_the_gas": {"method": "Single points in Gaussian bases in our DFT code, on PBE0-D3(BJ) structures, for the single steps that a search with the learned potential OrbMol-v2 found likeliest. Saddles have transition-state theory's rates, and bonds that break without one a ceiling, from rejoining at every collision. The rates are for 10 Pa of the vapour in 100 Pa of N2, and are forward ones alone, so less is lost where the products rejoin. Surfaces, chains and routes of several steps aren't counted, and can be far faster. Against 5 measured rates of silanes' and aluminium alkyls' eliminations at high pressure, the rates were off by a mean factor of 18.1 in ωB97M-V, 19.8 in PBE0-D3(BJ) and 86.0 in r²SCAN-D4. As free-energy barriers, in ωB97M-V, 8 differences between them of over 0.2 eV (0.68 on average) were 29% off, and 100% had the right sign. So ωB97M-V missed our pass mark (tenfold, with differences under 50% off and 85% right in sign). No transition metal's rate was checked, nor the slowing at low pressure. These rates aren't in the simulation.", "Ru(cymene)(chd)": {"fastest_at_400_°C": "Ru(cymene)(chd) → Ru(chd) + cymene", "doubts": ["A cyclic diene can pass its hydrogens to the metal and on to another ligand, or lose them as H2, in several steps, which the total lacks.", "Some of these results are doubtful; see the notes after them."], "log10 of a ceiling on the calculated channels' forward rate per second at 200, 300 and 400 °C": {"ωB97M-V": [-13.9, -7.8, -3.6], "PBE0-D3(BJ)": [-13.5, -7.5, -3.4], "r²SCAN-D4": [-11.9, -6.4, -2.5], "ωB97M(2)": [-17.7, -11.2, -6.6]}, "notes_on_the_results": {"doubts": ["ωB97M-V's energy of Ru(cymene)(chd) → Ru(chd) + cymene is 34 kJ/mol below CCSD(T)'s 356 (both electronic), so the main value is unsure.", "The energy of Ru(cymene)(chd) → Ru(chd) + cymene by ωB97M(2) lies 53 kJ/mol outside the other functionals' 318 to 325 (all electronic). Either side may be wrong."]}}, "H2": {"fastest_at_400_°C": "H2 → 2 H", "log10 of a ceiling on the calculated channels' forward rate per second at 200, 300 and 400 °C": {"ωB97M-V": [-39.8, -31.6, -25.8], "PBE0-D3(BJ)": [-38.0, -30.1, -24.5], "r²SCAN-D4": [-39.4, -31.3, -25.6], "ωB97M(2)": [-39.8, -31.6, -25.8], "CCSD(T)": [-40.2, -31.9, -26.1]}}}}, "simulated_growth": {"about": "Simulated every 25 °C. Growth is the metal's atoms a nm² in the last cycle, and counts from 0.15. That deposit may then still be changing, by tenfold or more. What one reactant deposits otherwise is named at about that share, and etching is a net loss of the metal. Such rates assume an endless supply of gas. Self-limited growth needn't be saturated, since the cycle may clear the residues that stop a reactant by itself. A window is where growth is self-limited, the metal's share of the deposit is within 9 at.% of the film's, the precursor doesn't go on depositing with its residues, and no foreign solid is named. One is named only if it's favoured at the end of every dose (in unlimited growth, of the precursor's), among the elements and the incomplete set of compounds, nearly all binary, that were calculated. The face also has to hold over one atom a nm² of each of its foreign elements, even if only in whole ligands, so a solid may be favoured within a window too. Of several, the one that gains most for each of its atoms is named, though another may be more stable. Wherever growth passed those tests as self-limited, up to five cycles were also run with the precursor's dose 100 times as long, and likewise with that of any co-reactant with Al or Zn. The precursor's part of a deposit is its metal, and that co-reactant's is all the rest. Unless that part was then under 4.5 atoms a nm², or under 7.5 times the usual growth, whole runs followed with the dose 10 and 100 times as long, and one that swings gives its mean. A rise from one length to the next is steep if each usual dose's length adds over 0.15 atoms a nm², and over a quarter of the usual growth. Growth doesn't count as self-limited where that part passes 45 atoms a nm² (80 for the precursor on a metal, with a co-reactant of Si or B, or with one of Al or Zn where the precursor alone deposits under 0.15) with or after a steep rise, even if it then levels off. Where the hundredfold dose gave under 45, but over 13.5 and over 22.5 times the usual growth, a dose 1,000 times as long was run too, which counts only if its own rise is steep. All those runs start from the clean face, which a longer dose can poison sooner, so a rise can be missed. The amounts are given up to 400 °C, and not for the further runs. All four functionals put every checked deposition from a halide, a carbonyl or RuO4 too far uphill, by about half of its enthalpy's mean size, so a lack of growth, or etching, may be false even where they agree.", "doubt": "In the model all sites are alike, and each fragment and top has the best place that was found, so on this face every site can act as the step's edge, and the terraces have no paths of their own. As the precursor lands, a ligand already lets go of much of its hold on the metal, so its binding includes that, and its first barriers aren't those of the whole molecule. Whether a search finds such a form is partly chance, and can make similar precursors' binding differ by over 2 eV. The precursor's carbon has no sink in the model's main runs, so any that stays shuts the face, and limits the growth by assumption. A lack of deposition by the precursor alone, or a window's upper end, is therefore no sign that it's stable. In the other limit, if its carbon can also become graphite with no barrier, which may be too easy, the precursor alone first goes on depositing at 225 °C in rev-vdW-DF2. Only bare C atoms and chains become graphite, so any other fragments can jam the face, and delay that by over 100 K. Growth counts as self-limited at 325 to 400 °C in rev-vdW-DF2, though it's unlimited at a lower temperature. Only thresholds tell the two apart, so it may still rise in step with the dose. A functional was run so long at one temperature at most, so growth may start late at others too.", "rev-vdW-DF2": {"°C": [100, 150, 250, 300, 350, 400], "Ru in a cycle": [0, 1.1, 3.6, 11, 37, 23, 26], "Ru from the precursor alone, with no sink for its carbon": [0.013, 0, 0, 0, 0, 0, 0], "Ru from the precursor alone, if its residues can form solids, and its carbon graphite, with no barrier": [0.015, 0, 0, 6.3, 9.8, 0.59, 5.2], "atoms a nm² in a cycle with longer doses of Ru(cymene)(chd)": {"375 °C, where a longer dose's amounts are still changing": {"times as long": [1, 10, 100], "Ru": [20, 24, 39]}, "400 °C, where a longer dose's amounts are still changing": {"times as long": [1, 10, 100], "Ru": [26, 34, 77]}}, "still_changing_in_the_last_cycle": "150 to 425 °C", "earlier_cycles_that_did_grow_where_the_last_doesn't,_if_ten_or_more": {"100 °C": 31}, "C left in broken ligands by its first dose": [16, 18, 21, 20, 20, 21, 20], "at_125_°C_where_the_cycles_give_no_growth": {"left_on_each_nm2": {"H*": 3.4, "CHCHC*": 2.9, "CC(C)CHCHCC*": 0.69, "CHCC*": 0.53}}}, "r²SCAN+rVV10": {"°C": [100, 150, 250, 300, 350, 400], "Ru in a cycle": [0.014, 0.095, 2.4, 0.069, 5.5, 3.2, 7.1], "Ru from the precursor alone, with no sink for its carbon": [0.021, 0.026, 0, 0, 0, 0, 0], "Ru from the precursor alone, if its residues can form solids, and its carbon graphite, with no barrier": [0.021, 0, 0, 0.082, 1.8, 3.3, 5.5], "atoms a nm² in a cycle with longer doses of Ru(cymene)(chd)": {"325 °C, where a longer dose's amounts are still changing": {"times as long": [1, 10, 100], "Ru": [6.4, 4.0, 8.8]}, "350 °C, where a longer dose's amounts are still changing": {"times as long": [1, 10, 100], "Ru": [3.2, 6.7, 11]}}, "earlier_cycles_that_did_grow_where_the_last_doesn't,_if_ten_or_more": {"150 °C": 22, "250 °C": 90}, "C left in broken ligands by its first dose": [16, 17, 21, 21, 20, 20, 20], "at_150_°C_where_the_cycles_give_no_growth": {"left_on_each_nm2": {"H*": 5.8, "CHCHC*": 3.8, "cyclo[C(C)CCC(CC)CHCH]*": 0.4, "CC(C)CHCHCC*": 0.16}, "most_limiting_step": "H2* → H2(g), in the dose and purge of Ru(cymene)(chd). Its barrier on the bare face is 0.76 eV. Made ten times faster both ways, it raises the growth a few cycles later from 0.095 to 0.32, the most of 7 tried that pile up no residue."}}, "optB88-vdW": {"°C": [100, 150, 250, 300, 350, 400], "Ru in a cycle": [0.056, 0, 19, 250, 260, 670, 2000], "Ru from the precursor alone, with no sink for its carbon": [0.022, 0, 34, 8.8, 0, 0, 0], "Ru from the precursor alone, if its residues can form solids, and its carbon graphite, with no barrier": [0.025, 0, 18, 150, 11000], "still_changing_in_the_last_cycle": "100, 175 and 275 to 350 °C", "earlier_cycles_that_did_grow_where_the_last_doesn't,_if_ten_or_more": {"100 °C": 52}, "C left in broken ligands by its first dose": [16, 16, 16, 17, 19, 20, 20], "at_150_°C_where_the_cycles_give_no_growth": {"left_on_each_nm2": {"CHCHC*": 1.2, "CC(C)CHCHCC*": 1.0, "CHCC*": 0.95, "H*": 0.56}, "Ru in a cycle, as the mean of the last 20 of 200 more": 1.4}}, "RPBE": {"°C": [100, 150, 250, 300, 350, 400], "Ru in a cycle": [0.11, 1.8, 52, 960, 6000, 17000, 5800], "Ru from the precursor alone, with no sink for its carbon": [0.094, 1.9, 45, 580, 500, 32, 10], "Ru from the precursor alone, if its residues can form solids, and its carbon graphite, with no barrier": [0.088, 6.3, 180, 3800, 31000, 93000, 74000], "still_changing_in_the_last_cycle": "75 and 125 to 175 °C", "earlier_cycles_that_did_grow_where_the_last_doesn't,_if_ten_or_more": {"75 °C": 22, "100 °C": 14}, "C left in broken ligands by its first dose": [14, 8.3, 7.2, 6.5, 6.2, 8.5, 12], "at_100_°C_where_the_cycles_give_no_growth": {"left_on_each_nm2": {"CC(C)CHCHCC*": 1.6, "CHCC*": 1.2, "H*": 0.36, "C2*": 0.21}, "most_limiting_step": "Ru(cyclo[C(CH(CH2)(CH3))CHCHC(CH3)CHCH])* → Ru* + cyclo[C(CH(CH2)(CH3))CHCHC(CH3)CHCH]*, in the dose and purge of Ru(cymene)(chd). Made ten times faster both ways, it raises the growth a few cycles later from 0.11 to 0.27, the most of 8 tried that pile up no residue. It makes a bare adatom, which real growth may not need."}}, "rev-vdW-DF2, if every adsorbate crowds every other": {"50 to 100 °C": "no growth of Ru, with solid C favoured", "125 °C": "growth, with solid C favoured; the deposit rises steeply with a longer dose of Ru(cymene)(chd), to several layers", "150 to 275 °C": "unlimited growth, with solid C favoured", "300 to 325 °C": "no growth of Ru, with solid C favoured", "350 to 650 °C": "unlimited growth, with solid C favoured"}}, "one_simulated_cycle": {"about": "Cycle 100 of rev-vdW-DF2's simulation at 275 °C, on each nm². Only the largest amounts are given.", "doses": [{"dose": "Ru(cymene)(chd)", "gases_given_off_less_taken_up": {"H2(g)": 49, "Ru(cymene)(chd)(g)": -25, "C6H6(g)": 24, "cyclo[C(C(CH2)(CH3))CHCHC(CH3)CHCH](g)": 24, "cymene(g)": 0.021}, "left_after_its_purge": {"CC(C)CHCHCC*": 1.6, "CCHCHCC*": 0.86, "CHCHC*": 0.59, "cyclo[C(C)CCC(CC)CHCH]*": 0.24, "C2*": 0.15}}, {"dose": "H2", "gases_given_off_less_taken_up": {"H2(g)": -0.042, "C2H4(g)": 0.017, "CH4(g)": 0.006}, "left_after_its_purge": {"CC(C)CHCHCC*": 1.6, "CCHCHCC*": 0.82, "CHCHC*": 0.63, "cyclo[C(C)CCC(CC)CHCH]*": 0.24, "C2*": 0.18}}]}, "simulated_window_up_to_400_°C": {"rev-vdW-DF2": "none", "r²SCAN+rVV10": "none", "optB88-vdW": "none", "RPBE": "none", "agreement": "No functional has one.", "rev-vdW-DF2, if every adsorbate crowds every other": "none", "self-limited growth, without the window's other conditions": {"rev-vdW-DF2": "150 to 275 and 325 to 400 °C", "r²SCAN+rVV10": "175 to 225 and 275 to 400 °C", "optB88-vdW": "none", "RPBE": "none"}}}